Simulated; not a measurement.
{"formula": "Ba2NdNbO6", "space_group": "C2/m", "property": "band gap under pressure", "method": {"name": "r²SCAN, from cells of slightly less and more volume with the shape and atoms relaxed, at 0 K", "program": "our DFT code", "known_error": "In our tests of r²SCAN on nine mostly stiff crystals without moments, the gap's dE/d ln V was on average 1.0 eV from the measured one and its dE/dP 7 meV per GPa, though a soft crystal's error per GPa can be many times that; none of those tests used our PAW files with 4f in the core."}, "notes": ["With 4f held in the core, the band edges are those of the other electrons, and the real crystal may have a 4f level between them.", "The remaining notes are on the crystal's structure and ground state.", "Nd is calculated as trivalent, with its 4f electrons held in the core, so their moment and levels are left out. Its PAW file is pslibrary's, regenerated with an added f projector that was set by agreement with VASP.", "The gap in r²SCAN is usually too narrow, but the 4f levels that are left out, above all Pr's and Tb's, can really lie inside a wide gap, and make the real one narrower still."], "caution": "Some of these results are doubtful; see the notes after them.", "values": {"gap_slope_with_pressure_meV_per_GPa": 17.2, "gap_slope_with_log_volume_eV": -2.33, "least_direct_gap_slope_with_log_volume_eV": -2.93, "hydrostatic_bulk_modulus_GPa": 135}, "structure": {"cell": {"a": 10.483, "b": 6.064, "c": 6.119, "beta": 125.28}, "sites": [["Ba", "4i", 0.2486, 0, 0.7434], ["Nd", "2a", 0, 0, 0], ["Nb", "2d", 0, 0.5, 0.5], ["O", "4i", 0.271, 0, 0.2061], ["O", "8j", 0.0351, 0.2678, 0.3072]], "relaxed_in": "r²SCAN", "starting_structure": "a measured one from the Crystallography Open Database"}, "ground_state": {"method": "r²SCAN", "program": "our DFT code", "energy_above_hull_meV_per_atom": 0, "band_gap_eV": 3.57, "magnetic_order_without_4f_moments": "none"}, "notes_on_the_results": {"notes": ["With 2% less and more volume (steps of 0.02 in ln V), and the shape and atoms relaxed, the pressure changes by +2.83 and −2.59 GPa, which is a bulk modulus of 135 GPa. Each 1% of volume changes a by 0.34%, b by 0.37% and c by 0.26%, and the angles too.", "The r²SCAN gap changes by +46 meV when squeezed and by −48 meV when stretched, so dE/d ln V is −2.33 eV and dE/dP is 17.2 meV per GPa.", "The least direct gap changes by +59 meV when squeezed and by −59 meV when stretched, so its dE/d ln V is −2.93 eV and its dE/dP is 21.6 meV per GPa.", "Its elastic constants didn't settle whether the structure is mechanically stable, and these results are for it with its symmetry kept."]}, "run_times": {"this_property": ["Our DFT code, r²SCAN relaxation in a fixed cell, 7 runs (10 atoms, 6×6×6 k-mesh): from 9 s (1 step) to 17 s (4 steps) on 16 vCPUs (AMD EPYC), summing to 92 s.", "Our DFT code, r²SCAN single point with band energies, 3 runs (10 atoms): from 12 s (4×4×4 k-mesh, bands at 75 k-points) to 23 s (60 k-points, bands at 75 k-points) on 4 vCPUs (AMD EPYC), summing to 48 s.", "Together these used 28 vCPU-minutes."]}}